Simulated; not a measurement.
{"material": "I4₁/amd HfSiO₄(101) on Im-3m Nb(110)", "what": "A dielectric film's permittivity, and the inverse capacitance of its ideal interface, calculated in r²SCAN+rVV10", "check_against_measurements": "The interface capacitance from this method failed its check against measurements, so it is only an ideal, abrupt interface's and shouldn't be taken for a real device's. On six measured capacitors it did worse than guessing, being about 60 m²/F too low for two of amorphous Al₂O₃, for which sapphire stood in, and from 7 too low to 9 too high for the others. The permittivities were far better than guessing, but also missed the bars that were set beforehand: the static one through a few crystals with soft modes, and the electronic one narrowly.", "cell": {"method": "Both lattices are from r²SCAN+rVV10 in VASP, and the electrode is strained to fit the film. This is the pair's smallest fit, whose faces needn't be those that would grow. The learned potential PET-MAD, with D3's dispersion, relaxed 32 placings and chose the endings and how the two lie. r²SCAN+rVV10 in our DFT code then relaxed the stack to 0.01 eV/Å, within any symmetry that it nearly had, and with the electrode's last 3 Å held where that potential left it. The DFT runs have no spin. It wasn't searched for unstable modes, and nothing tests whether the two would react.", "film": {"bulk_lattice_lengths_A": [6.557, 6.557, 5.963], "atoms": 60, "thickness_between_outer_atoms_A": 20.6, "plane_at_the_interface_before_relaxing": "2 O and 1 Hf"}, "electrode": {"bulk_lattice_lengths_A": [3.294, 3.294, 3.294], "atoms": 20, "thickness_between_outer_atoms_A": 10.0, "plane_at_the_interface_before_relaxing": "4 Nb", "strain_in_the_plane": "−0.5% and −4.9%"}, "shortest_distance_across": "2.23 Å, from the electrode's Nb to the film's O"}, "definitions": "The permittivity is along the film's normal. For a film of thickness t, 1/C per area is t/(ε ε₀) plus this one interface's inverse capacitance, and a capacitor's other interface adds its own. t counts from where the film would begin if all its atoms had the density of its middle, and each Å by which that plane is moved into the film adds 11.29/ε m²/F. A negative value only means that the film acts thinner than t. The added oxide thickness is the same quantity in Å of SiO₂. The electrode's imperfect screening is included. A small part of that, the Fermi level's rise within its bands, was worked out from its levels outside the program. Here t counts from 1.10 Å above the electrode's highest atom. Our DFT code's own output counts t from the input's dielectric_boundary, midway between the two sides, and lacks that small part, so it prints another value.", "with_relaxed_ions": {"method": "r²SCAN+rVV10, on 5×5 k-points with 0.15 eV of Gaussian smearing. A charged sheet over the film draws in 3×10¹² electrons per cm², and the values come from a straight line through the potential's change in the film. The ions relax in its field, at 0 K, with the film free along its normal and in shear but clamped in its plane. Constant forces cancel those that the first relaxation left.", "program": "Our DFT code (PAW, 500 eV)", "known_error": "The permittivity was a median of 4% from measurements at room temperature, on 39 crystals, but four of the five measured above 30 came out 18 to 110% too high. The inverse capacitance failed its check, and in trials on about 40 stacks a thicker film, a tighter relaxation or an electrode's finer k-mesh moved it by up to 0.8 m²/F, but for one that then fell into another structure.", "errors_from_the_lines_bend_and_any_leak_alone": {"permittivity": 0.05, "inverse_capacitance_m2_per_F": 0.05}, "static_permittivity": 11.6, "inverse_interface_capacitance_m2_per_F": 0.0, "added_oxide_thickness_A": 0.0}, "with_frozen_ions": {"method": "r²SCAN+rVV10, on 5×5 k-points with 0.15 eV of Gaussian smearing. A charged sheet over the film draws in 3×10¹² electrons per cm², and the values come from a straight line through the potential's change in the film. The ions are frozen.", "program": "Our DFT code (PAW, 500 eV)", "known_error": "The permittivity was 5% too high on average, against 36 measured crystals. This inverse capacitance wasn't compared with measurements. A k-mesh twice as fine moved it by up to 0.3 m²/F on ten electrodes. VASP repeated it within 0.5 on five of the six stacks that had a value in both codes.", "errors_from_the_lines_bend_and_any_leak_alone": {"permittivity": 0.002, "inverse_capacitance_m2_per_F": 0.02}, "electronic_permittivity": 3.77, "inverse_interface_capacitance_m2_per_F": -0.6, "added_oxide_thickness_A": -0.2}, "bulk_crystal": {"method": "The dielectric response of the film's bulk crystal in r²SCAN+rVV10, along the film's normal, at 0 K and in a fixed cell", "program": "our DFT code", "known_error": "Against measurements, the electronic value was 5% too high on average (41 crystals). The static one was a median of 5% off (43), but up to 60% too high where a mode is soft, and over three times too high in rutile.", "pressure_at_this_lattice_GPa": 0.7, "static_permittivity": 11.4, "electronic_permittivity": 3.77}, "structure": {"about": "As relaxed above. The first 60 atoms are the film's.", "cell_in_the_plane_A": [[5.512, 0.0], [1.612, 5.271]], "symbols": "Hf O O O O Si Si O O O O Hf Hf O O O O Si Si O O O O Hf Hf O O O O Si Si O O O O Hf Hf O O O O Si Si O O O O Hf Hf O O O O Si Si O O O O Hf Nb Nb Nb Nb Nb Nb Nb Nb Nb Nb Nb Nb Nb Nb Nb Nb Nb Nb Nb Nb", "positions_A": "4.49 3.32 38.27; 3.12 4.76 38.45; 5.47 1.59 38.45; 2.87 2.12 37.97; 6.05 4.48 37.62; 0.27 0.20 37.70; 2.95 2.18 36.40; 4.28 3.17 36.26; 0.40 0.29 36.02; 1.68 2.76 35.59; 3.13 0.80 35.59; 5.81 4.29 35.30; 1.38 1.02 34.23; 5.46 2.53 33.88; 4.02 4.48 33.88; 6.78 5.02 33.63; 2.84 2.10 33.13; 4.15 3.07 33.10; 6.91 5.11 32.00; 1.08 0.80 31.98; 4.28 3.16 31.49; 3.98 0.37 31.22; 1.52 3.70 31.22; 2.53 1.87 30.90; 5.29 3.91 29.80; 2.22 0.13 29.49; 0.78 2.09 29.49; 3.54 2.61 29.20; 6.74 4.99 28.72; 0.92 0.68 28.69; 3.68 2.72 27.59; 4.98 3.68 27.56; 1.06 0.78 27.08; 2.37 3.26 26.79; 3.82 1.31 26.79; 6.44 4.76 26.48; 2.07 1.53 25.38; 6.13 3.02 25.06; 4.69 4.97 25.06; 0.32 0.24 24.79; 3.52 2.60 24.30; 4.82 3.56 24.28; 0.45 0.33 23.18; 1.75 1.29 23.13; 4.94 3.66 22.65; 4.64 0.86 22.42; 2.18 4.18 22.42; 3.21 2.37 22.05; 5.96 4.41 20.99; 2.95 0.66 20.62; 1.50 2.62 20.62; 4.19 3.10 20.32; 0.36 0.26 20.04; 1.66 1.23 19.82; 4.34 3.21 18.69; 5.65 4.18 18.77; 1.76 1.30 18.20; 3.11 3.88 17.89; 4.62 1.83 17.89; 0.00 0.00 17.93; 4.87 1.56 6.00; 0.34 0.25 8.31; 4.88 1.57 10.74; 0.37 0.27 13.18; 4.85 1.60 15.59; 2.12 1.56 6.00; 3.09 0.25 8.31; 2.12 1.56 10.78; 3.10 0.25 13.21; 2.09 1.55 16.00; 5.68 4.20 6.00; 1.14 2.88 8.31; 5.68 4.20 10.71; 1.15 2.89 13.21; 5.73 4.24 15.40; 2.92 4.20 6.00; 3.90 2.88 8.31; 2.93 4.20 10.74; 3.88 2.87 13.19; 2.95 4.17 15.59"}, "run_times": ["structure search with the learned potential PET-MAD and D3 (80 atoms): 143 s on 16 vCPUs (Intel Xeon).", "r²SCAN+rVV10 relaxation of the stack in our DFT code (80 atoms): 219 s on 16 vCPUs (AMD EPYC).", "r²SCAN+rVV10 gating of the stack with frozen ions in our DFT code (80 atoms): 329 s on 16 vCPUs (AMD EPYC).", "r²SCAN+rVV10 gating of the stack with relaxed ions in our DFT code (80 atoms): 1,591 s on 16 vCPUs (AMD EPYC).", "r²SCAN+rVV10 dielectric response of the bulk crystal in our DFT code (12 atoms): 65 s on 16 vCPUs (AMD EPYC)."]}